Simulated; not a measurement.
{"formula": "LaNiGa2", "space_group": "Cmmm", "property": "surface energy and work function", "of": {"face": "(0 1 0)", "termination": "Ga, with La at 1.20 Å beneath it as cut"}, "method": {"name": "r²SCAN on a slab", "program": "dft", "known_error": "In our r²SCAN tests, work functions were 0.2 eV too low on average and up to 0.7 (37 faces of 16 crystals), and five elements' mean surface energies within 21% of measurement; compounds' are untested."}, "notes": ["The surface stress is rough: in our test on one face of a metal, it went from 0.8 to 1.9 N/m with the mesh and the thickness.", "The cut breaks 22.2 La–Ga (3.38 Å) and 11.1 Ga–Ga (2.55 Å) bonds per nm², for the two new faces together.", "The slab is bare and stoichiometric. A learned potential (PET-OMat) chose its cut and starting positions, from which r²SCAN relaxed it. A reconstruction may have been missed, and no other thickness was tried."], "values": {"surface_energy_J_per_m2": 1.39, "work_function_eV": 4.38, "tensile_surface_stress_averaged_over_directions_N_per_m": 1.0, "outer_atoms_move_out_from_slab_middle_A": {"Ga": -0.19}}, "structure": {"cell": {"a": 4.234, "b": 17.572, "c": 4.246}, "sites": [["La", "4i", 0, 0.3588, 0], ["Ni", "4j", 0, 0.0712, 0.5], ["Ga", "2a", 0, 0, 0], ["Ga", "2c", 0.5, 0, 0.5], ["Ga", "4j", 0, 0.2093, 0.5]], "relaxed_in": "r²SCAN", "starting_structure": "a calculated one from the Materials Project", "slab": {"atoms": 32, "thickness_A": 17.6, "surface_cell": {"a": 6.0, "b": 6.0, "gamma": 89.8}}}, "ground_state": {"method": "r²SCAN", "program": "dft", "energy_above_hull_meV_per_atom": 0, "magnetic_order": "none"}, "notes_on_the_results": {"notes": ["Relaxing doubles the face's cell."]}, "run_times": {"this_property": ["The learned potential PET-OMat, first guess at the structure, which DFT may not use (8 atoms): 10 s on 4 vCPUs (AMD EPYC).", "The learned potential PET-OMat, screening and relaxations of candidate slabs, 3 runs (at most 112 atoms): from 39 s (1 face) to 3.2 min (14 faces) on 16 vCPUs (AMD EPYC), summing to 4.6 min.", "r²SCAN relaxation in a fixed cell, 4 runs (cell with vacuum): from 45 s (32 atoms, 49 k-points, 4 steps) to 84 s (48 atoms, 27 k-points, 5 steps) on 16 vCPUs (AMD EPYC), summing to 3.8 min.", "r²SCAN single point, 8 runs: from 23 s (8 atoms, 1,248 k-points) to 91 s (48 atoms, 52 k-points, cell with vacuum) on 16 vCPUs (AMD EPYC), summing to 7.8 min.", "Together these used 4.3 vCPU-hours.", "These runs were for 4 cuts of its faces together."]}}